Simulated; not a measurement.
{"formula": "Cu2CdSnTe3S", "space_group": "Cm", "property": "point defect", "of": {"defect": "Sn vacancy"}, "method": {"name": "r²SCAN+rVV10 supercell at one k-point, searched from several starting structures in PBEsol, corrected for its size, and set against HSE06's band edges", "program": "VASP 6.6.1, with our DFT code for the band edges and the permittivity, and pydefect 0.10.1 for the correction"}, "notes": ["The remaining notes are on the crystal's structure and ground state.", "The ground state's two gaps alone don't show whether spin–orbit coupling has inverted the bands.", "r²SCAN+rVV10 puts Cu's and Ag's filled d levels too high, so such a compound's gap is typically 0.6 to 1.1 eV too narrow, and can close."], "caution": "Some of these results are doubtful; see the notes after them.", "values": {"host_band_gap_eV": 0.73, "stable_charges": null, "transition_levels": [{"charges": "0/-1", "above_valence_band_eV": null, "below_conduction_band_eV": null}, {"charges": "-1/-2", "above_valence_band_eV": null, "below_conduction_band_eV": null}], "formation_energy_with_fermi_level_at_valence_band_top_eV": {"+2": 1.77, "0": null, "-1": null, "-2": null, "-3": 3.99}, "formation_energy_with_fermi_level_in_mid_gap_eV": null, "growth_for_these_energies": {"favours_the_defect": "most", "chemical_potentials_from_elements_at_0_K_eV": {"Sn": -0.49}, "in_equilibrium_with": ["the phases into which the crystal would decompose, in its place", "solid SnTe from the Materials Project", "solid Sn₄Te₅ (structure by analogy)"]}, "opposite_growth": {"chemical_potentials_from_elements_at_0_K_eV": {"Sn": -0.35}, "in_equilibrium_with": ["the phases into which the crystal would decompose, in its place", "elemental Cu", "solid SnTe from the Materials Project", "solid Cu₅Sn₂Te₇ from the Materials Project"], "adds_to_formation_energy_eV": 0.15}, "unpaired_electrons": {"-1": 1, "-2": 2}}, "structure": {"cell": {"a": 8.544, "b": 8.569, "c": 7.3, "beta": 125.2}, "sites": [["Cu", "4b", 0, 0.2241, 0], ["Cd", "2a", 0.4687, 0, 0.4588], ["Sn", "2a", 0.0053, 0, 0.4693], ["Te", "2a", 0.6062, 0, 0.1873], ["Te", "4b", 0.1336, 0.25, 0.763], ["S", "2a", 0.101, 0, 0.2046]], "relaxed_in": "r²SCAN+rVV10", "starting_structure": "a calculated one from the Open Quantum Materials Database"}, "ground_state": {"method": "r²SCAN+rVV10", "program": "our DFT code", "energy_above_hull_meV_per_atom": 32, "magnetic_order": "none"}, "notes_on_the_results": {"notes": ["Charges from +2 to −4 were calculated, in a supercell of 48 atoms whose images lie 11.3 Å apart. There, at one mean-value k-point, away from Γ, VASP relaxed 41 defect structures with PBEsol, and then, with r²SCAN+rVV10, the best at each charge that the defect held. A relaxation stops, often at its first step in the second functional, once it is predicted to gain under 4 meV more in the first or 8 meV in the second, and that gain is counted. One that runs out of steps may have up to 50 meV left. The size correction (after Kumagai and Oba) uses a static permittivity of 12.5 to 14.3 by axis, from our DFT code's perturbation theory with r²SCAN. That functional gives this crystal a direct gap of only 0.22 eV, so the permittivity is a rough one, from a coarse k-mesh that avoids the points of high symmetry.", "Aligned by the mean electrostatic potential, HSE06's valence-band top lies 0.44 eV below r²SCAN+rVV10's, and its conduction-band bottom 0.11 eV above r²SCAN+rVV10's, whose gap is 0.18 eV with the supercell's settings. These values leave out spin–orbit coupling, which narrows the ground state's gap by 0.08 eV. Unless it is said below, a deep level stays put while those edges move, so its depth changes by that edge's shift.", "The level (0/−1) isn't given: a further hole may well be held like the one before it, but this method can't show how deeply. It isn't clear whether one of its orbitals shifts with a band edge from r²SCAN to HSE06, which leaves its formation energy unsettled.", "At a charge of −2, with two unpaired electrons and 37% of the atoms' spin on three Te, its nearest S (at first 2.49 Å away) moves about 0.1 Å inwards, and its 3 nearest Te (at first 2.78 Å away) move about 0.3 Å inwards. At a charge of −1, with one unpaired electron, one Te atom nearby moves 1.0 Å towards the site, and then has 1 Cu at 2.56 Å, 1 Cd at 2.81 Å and 1 Te at 2.91 Å, while one other Te atom moves 0.7 Å towards the site. At a charge of +2, one Te atom nearby moves 2.6 Å, into the empty site, and then has 1 S at 2.57 Å and 2 Te at 2.82 Å.", "At a charge of 0 it or the atoms near it can rearrange, but the best such structure that was found misses being stable by 0.50 eV where it comes nearest: one Te atom nearby moves 3.2 Å, into the empty site, and then has 1 S at 2.75 Å, 2 Te at 2.87 Å and 1 Cd at 3.32 Å.", "These energies put the crystal 32 meV per atom above its competing phases of other formulas, so it is taken as level with them, which narrows the chemical potentials' range or fixes them.", "The following capture's numbers are only for information, and aren't settled, since the energy of one of its two charges isn't. At a charge of +2 the defect can capture an electron from the conduction-band bottom, which frees 0.48 eV. The atoms then move, by 4.5 amu^½ Å in mass-weighted distance, and give 0.22 eV to phonons, so the emission peaks at 0.26 eV. Of that relaxation, 0.04 eV is the correction for the cell's size, mostly for the ions' polarisation beyond it. The motion and its forces are only those within the cell. By the forces that set off that motion, the phonons' mean energy is 18 meV, and so the Huang–Rhys factor is 12. That makes the band 0.15 eV wide at half its height in the cold, and 0.26 eV at 300 K. The two states' parabolas cross 0.08 eV up, which is the classical barrier to capture without light. Any error in HSE06's gap passes into these energies. This capture is at the level (+2/+1), 0.25 eV above the valence-band top and 0.48 eV below the conduction-band bottom. That isn't among the levels above, since the state at a charge of +1 misses being stable by 0.07 eV where it comes nearest. In that state, with one unpaired electron and 41% of the atoms' spin on one S and one Te, one Te atom nearby moves 2.9 Å, into the empty site, and then has 1 S at 2.70 Å and 2 Te at 2.84 Å.", "At a charge of −2 at least one starting structure didn't settle, or rearranged the whole cell, and is left out. At a charge of −2 or above, the vacancy's holes can bond the anions around it in many ways. So further starting structures brought those anions together, or moved one towards the empty site. The most promising new structures, if any, were also relaxed in r²SCAN+rVV10, and count where it finds them clearly lower. A still lower one isn't ruled out.", "These further numbers aren't settled. By r²SCAN+rVV10's own states, at +2, +1, 0, −1, −2, −3 and −4, (0/−1) lies 0.32 eV inside the valence band, and (+2/−1) lies 0.18 eV above the valence-band top.", "Whether a charge more positive than 0 is stable isn't known, since that turns on an energy that this method can't give.", "These numbers aren't settled, and are only for information. The charges that came out stable are +2, −1 and −2. With the Fermi level at the valence-band top, the formation energy came out at 2.02 eV at a charge of +1, 2.27 eV or less at 0, 2.30 eV at −1 and 2.96 eV at −2. A bound isn't a run's energy, but that of the next charge with a weakly bound carrier added. Counted from the valence-band top, the runs put the level (+2/−1) at 0.18 eV and the level (−1/−2) at 0.65 eV. In mid-gap the formation energy came out at 1.94 eV.", "With the Fermi level at the valence-band top, the formation energy is 5.53 eV at a charge of −4. By these runs that charge is never stable, and in a larger cell the defect may not keep it.", "At a charge of −3, where it isn't stable, the last carriers may be the band's own, which only so small a cell holds near the defect. The size correction reaches 2.0 eV, so the energy at a charge of −3 is less sure. Each charge's spin was chosen at a k-point that splits degenerate levels, and in PBEsol unless another came close there, so a higher one may be the true one. At a charge of +2 it has in effect become Te on Sn's site beside a vacancy of Te. No barrier to that change was calculated, so a plain vacancy may persist, with other levels. Only the nearest neighbours are listed, so longer bonds may be left out."], "on_the_method": {"known_error": "This sort of defect wasn't checked systematically, but donors' levels deeper than 0.1 eV were 0.4 eV from measured ones on average, and anion vacancies' 0.6 eV; formation energies were 0.5 eV off for Schottky and Frenkel pairs, nearly all in halides, and a like calculation of neutral oxygen vacancies was 0.8 eV off."}}, "run_times": {"this_property": ["Our DFT code, r²SCAN single point, 2 runs (8 atoms): 8 s (45 k-points) and 16 s (180 k-points) on 4 vCPUs (AMD EPYC).", "Our DFT code, r²SCAN single point with band energies (8 atoms, 5×5×5 k-mesh, bands at 172 k-points): 20 s on 16 vCPUs (AMD EPYC).", "Our DFT code, r²SCAN single point with band energies, 2 runs (8 atoms, 5×5×5 k-mesh): 13 s (bands at 10 k-points) and 15 s (bands at 15 k-points) on 4 vCPUs (AMD EPYC).", "Our DFT code, HSE06 single point with band energies, 2 runs (8 atoms, 75 k-points): 96 s (bands at 5 k-points) and 2.2 min (bands at 3 k-points) on 16 vCPUs.", "Our DFT code, HSE06 single point (8 atoms, 75 k-points): 1.9 min on 16 vCPUs (Intel Xeon).", "Our DFT code, r²SCAN single point with band energies (8 atoms, 100 k-points, bands at 4 k-points): 23 s on 4 vCPUs (Intel Xeon 6975P-C).", "Our DFT code, r²SCAN DFPT permittivity and Born charges with their ground state (8 atoms, 45 k-points): 7.6 min on 4 vCPUs (AMD EPYC 9R45).", "Our DFT code, r²SCAN DFPT Γ-point phonons with their ground state (8 atoms, 45 k-points): 41 min on 4 vCPUs (Intel Xeon 6975P-C).", "pydefect, finite-size charge corrections, 38 runs: 2 to 4 s each on 4 vCPUs, summing to 90 s.", "Its runs, timed or not, include those on the perfect crystal, and any on an element, but not those behind its hull of competing phases."]}}